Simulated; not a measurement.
{"formula": "Cu2Au2Sn", "space_group": "P4/mbm", "property": "Mössbauer parameters", "of": {"nucleus": "197Au"}, "method": {"name": "r²SCAN", "program": "dft", "known_error": "Those of linear gold(I) were 11 to 38% too small, and those of square-planar gold(III) up to 1.9 mm/s off, most of all where the measured one is near zero."}, "notes": ["Spin–orbit coupling is left out, which can move the gradients at and beside Au and Sn. In our tests it moved some heavy elements' by next to nothing, and Bi's in Bi₂Se₃ by over half.", "Where the asymmetry is near 1, the signs and Vzz's axis say little."], "values": {"sites": {"Au": {"isomer_shift_mm_per_s": null, "quadrupole_splitting_mm_per_s": 1.19, "Vzz_1e21_V_per_m2": 10.2, "asymmetry": 0.81, "Vzz_axis": "at right angles to c"}}}, "structure": {"cell": {"a": 6.963, "c": 3.384}, "sites": [["Cu", "4g", 0.1342, 0.6342, 0], ["Au", "4h", 0.342, 0.842, 0.5], ["Sn", "2a", 0, 0, 0]], "relaxed_in": "r²SCAN", "starting_structure": "a calculated one from the Alexandria database"}, "ground_state": {"method": "r²SCAN", "program": "dft", "energy_above_hull_meV_per_atom": 89, "magnetic_order": "none"}, "notes_on_the_results": {"notes": ["The parameters are for atoms at rest. Velocities are for the γ ray of 77.3 keV. The splitting has the sign of eQVzz, for the ground level's tabulated quadrupole moment Q of +547 mb (Stone, IAEA, INDC(NDS)-0833, 2021).", "At Au the isomer shift comes out as +1.86 mm/s.", "By Löwdin's projections in the DFT code, Au's d orbitals hold 9.73 electrons, and dxy + dx²−y² − (dxz + dyz)/2 − dz² is +0.01, with z along the axis of Vzz. These counts move charge from anions to cations, so they compare only between sites with like neighbours, and to about 0.03 electron. A positive imbalance makes Vzz more positive, but uneven p orbitals, which aren't counted, often outweigh it.", "The isomer shift is against a source in Pt, from the density at the nucleus by a straight line that is fitted to the measured shifts of 12 sites. It misses those by nearly a fifth of their range, so the shift isn't given as a value."]}, "run_times": {"this_property": ["r²SCAN single point with electric field gradients (10 atoms, 2,352 k-points): 2.0 min on 4 vCPUs (Intel Xeon).", "r²SCAN single point with electric field gradients on a coarser k-mesh as a check (10 atoms, 1,176 k-points): 99 s on 4 vCPUs (Intel Xeon).", "r²SCAN single point (10 atoms, 500 k-points): 26 s on 4 vCPUs (Intel Xeon).", "Together these used 16 vCPU-minutes."]}}